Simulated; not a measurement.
{"formula": "Cu2MgO4", "space_group": "I4_1/amd", "property": "electronic permittivity and Born charges", "method": {"name": "HSE06 perturbation theory, with the ions held, on the structure from r²SCAN", "program": "dft", "known_error": "In our tests of HSE06 on 19 crystals without moments, the electronic permittivity was typically 2% from the measured one, and at worst 35% too low."}, "notes": ["The indices and the reflectance, at normal incidence, hold well below the gap and above the vibrations, and the polarisability is by Clausius and Mossotti's relation. A single permittivity is a mean over directions, and the single index and the reflectance follow from the mean electronic permittivity. The principal indices are listed lowest first, and the birefringence is their spread.", "Tensors have x along a and y in the plane of a and b, and a Born tensor is that of the atom at its site's listed position, with a row for each direction of the field.", "The structure's stability wasn't tested in HSE06.", "The remaining notes are on the crystal's structure and ground state.", "In our tests on oxides and fluorides of Cu or Ag that is beyond divalent, the gap in r²SCAN was typically 45 to 65% narrower than HSE06's, which may itself be too wide."], "caution": "Some of these results are doubtful; see the notes after them.", "structure": {"origin_choice": 2, "cell": {"a": 5.409, "c": 10.755}, "sites": [["Cu", "8c", 0, 0, 0], ["Mg", "4b", 0, 0.25, 0.375], ["O", "16h", 0, 0.0241, 0.7466]], "relaxed_in": "r²SCAN", "starting_structure": "a calculated one from the Materials Project"}, "values": {"electronic_permittivity": 4.88, "refractive_index": 2.21, "principal_refractive_indices": [1.674, 2.434, 2.434], "birefringence": 0.761, "reflectance_below_the_gap": 0.142, "electronic_polarisability_Å3_per_formula_unit": 10.6, "electronic_permittivity_tensor": [[5.93, 0, 0], [0, 5.93, 0], [0, 0, 2.8]], "born_charges_e": [{"site": "Cu", "mean": 2.21, "tensor": [[1.01, 0, 0], [0, 4.36, 0], [0, -0.04, 1.28]]}, {"site": "Mg", "mean": 2.3, "tensor": [[2.43, 0, 0], [0, 2.43, 0], [0, 0, 2.03]]}, {"site": "O", "mean": -1.68, "tensor": [[-2.55, 0, 0], [0, -1.35, -0.26], [0, -0.12, -1.15]]}]}, "ground_state": {"method": "r²SCAN", "program": "dft", "energy_above_hull_meV_per_atom": 46, "magnetic_order": "none"}, "notes_on_the_results": {"notes": ["Where the gap without exact exchange is narrow or closed, as it is here, HSE06's electronic permittivity can be far off.", "The remaining notes are on the crystal's structure and ground state.", "Another structure of this formula, one from the Materials Project in space group I4_1/a, lies 35 meV per atom below the crystal."]}, "run_times": {"this_property": ["HSE06 single point (14 atoms, 75 k-points): 12 s on 16 vCPUs (AMD EPYC).", "HSE06 DFPT permittivity and Born charges with their ground state (14 atoms, 75 k-points, further k-points of its own for the field's response): 66 s on 16 vCPUs (Intel Xeon).", "Together these used 21 vCPU-minutes."]}}